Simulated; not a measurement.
{"formula": "NaMoSbO5", "space_group": "P2_1/c", "property": "Mössbauer parameters", "of": {"nucleus": "121Sb"}, "method": {"name": "r²SCAN", "program": "dft", "known_error": "In our tests its isomer shifts missed 16 measured ones by 0.5 mm/s on average, and its quadrupole couplings missed 83 measured ones of various elements, three of them Sb's, by 10% in the median."}, "notes": ["The parameters are for atoms at rest. Velocities are for the γ ray of 37.13 keV. The coupling is eQVzz, for the ground level's tabulated quadrupole moment Q of −543 mb (Stone, IAEA, INDC(NDS)-0833, 2021).", "The isomer shift is against InSb, from the density at the nucleus by a straight line that is fitted to the measured shifts of 16 sites. In our tests that line put InSb itself at +0.47 mm/s, and not at zero. How well it ranks similar crystals hasn't been tested.", "Spin–orbit coupling is left out, which can move the gradients at and beside Sb. In our tests it moved some heavy elements' by next to nothing, and Bi's in Bi₂Se₃ by over half.", "The remaining notes are on the crystal's structure and ground state.", "In a wide-gap oxide of Ti, V, Nb, Ta, Mo or W, the gap in r²SCAN is typically 0 to 15% below the measured edge of absorption, by our tests."], "structure": {"cell": {"a": 8.567, "b": 10.89, "c": 5.636, "beta": 102.42}, "sites": [["Na", "4e", 0.0854, 0.1401, 0.0307], ["Mo", "4e", 0.2002, 0.5926, 0.0597], ["Sb", "4e", 0.4513, 0.1609, 0.8275], ["O", "4e", 0.0634, 0.6846, 0.1646], ["O", "4e", 0.1243, 0.5455, 0.7625], ["O", "4e", 0.2452, 0.0425, 0.7512], ["O", "4e", 0.3374, 0.2368, 0.0587], ["O", "4e", 0.3852, 0.6726, 0.0748]], "relaxed_in": "r²SCAN", "starting_structure": "a measured one from the Crystallography Open Database"}, "values": {"sites": {"Sb": {"isomer_shift_mm_per_s": -3.8, "quadrupole_coupling_mm_per_s": 17.45, "Vzz_1e21_V_per_m2": -39.8, "asymmetry": 0.58, "Vzz_axis": "at 43° to its shortest bond (to O)"}}}, "ground_state": {"method": "r²SCAN", "program": "dft", "energy_above_hull_meV_per_atom": 0, "magnetic_order": "none"}, "notes_on_the_results": {"notes": ["By Löwdin's projections, Sb's valence shell holds 1.68 s and 1.86 p electrons, of which the p orbital along the axis of Vzz holds 0.84 electrons, and the two across it 0.51 each on average. These counts move charge from anions to cations, so they compare only between sites with like neighbours, and to about 0.03 electron. In our tests such counts followed large changes of a gradient, but not always those of about 10%. In a few test crystals an s electron was worth about −19 mm/s of shift, and a p electron +1."]}, "run_times": {"this_property": ["r²SCAN single point with electric field gradients (32 atoms, 84 k-points): 23 s on 16 vCPUs (AMD EPYC).", "r²SCAN single point (32 atoms, 84 k-points): 24 s on 16 vCPUs (AMD EPYC).", "Together these used 13 vCPU-minutes."]}}